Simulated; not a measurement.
{"formula": "ScCo4Si2", "space_group": "P4_2/mnm", "property": "Bader charges", "method": {"name": "r²SCAN, with Bader's analysis of the density", "program": "our DFT code", "known_error": "In our tests on over 100 crystals, our DFT code's and VASP's mean charges of an element differed by 0.01 e in the median, and by about 0.3 e at most, in perchlorates, where our DFT code's match a calculation with all the electrons."}, "notes": ["A Bader charge is not an oxidation state: in a salt it's usually smaller, and in an alloy it also counts how the atoms share the space.", "Our own script averages the atoms' charges, and gives any maximum of the density on a bond between two like atoms of a non-metal or metalloid to those atoms.", "Electrons between the atoms, as in an electride, count as an atom's unless the density has a maximum there.", "The remaining notes are on the crystal's structure and ground state.", "r²SCAN puts the magnetic metals Cr, Fe and Co too low in energy beside many of their compounds, so one that has been made can seem unstable, most of all where that element is among its competing phases.", "r²SCAN can give a metal moments that are too large, or that the real one lacks, and can choose the wrong order."], "structure": {"cell": {"a": 6.828, "c": 3.777}, "sites": [["Sc", "2a", 0, 0, 0], ["Co", "8i", 0.1511, 0.5943, 0], ["Si", "4f", 0.2848, 0.2848, 0]], "relaxed_in": "r²SCAN", "starting_structure": "a calculated one, made by putting other elements into a structure from the Materials Project or the Crystallography Open Database and relaxing it with the learned potential PET-OMat"}, "values": {"mean_charges_e": {"Sc": 1.59, "Co": -0.25, "Si": -0.29}, "mean_basin_volumes_Å3": {"Sc": 10.4, "Co": 12.2, "Si": 14.5}}, "ground_state": {"method": "r²SCAN", "program": "our DFT code", "energy_above_hull_meV_per_atom": 61, "magnetic_order": "ferromagnetic"}, "run_times": {"this_property": ["Our DFT code, r²SCAN single point with Bader charges (14 atoms, 504 k-points, spin-polarised): 49 s on 16 vCPUs (AMD EPYC)."]}}